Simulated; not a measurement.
{"formula": "SrTaIr2Al", "space_group": "I-4m2", "property": "plasma frequency and Fermi velocity", "method": {"name": "r²SCAN", "program": "The DFT code and BoltzTraP2 26.3.1", "known_error": "In our tests on 28 metals, its plasma frequencies missed the measured ones by 13% in the median and were mostly too high, most of all in the magnets Fe and FeSn, at 1.7 and 2.6 times the measured."}, "notes": ["BoltzTraP2 interpolated the bands from 187 irreducible k-points. The sums over the Fermi surface are at 300 K, without spin–orbit coupling. The plasma frequency is Drude's, unscreened. All electrons are taken to have one mean free path λ, which isn't calculated. Correlations that make electrons heavier are left out."], "structure": {"cell": {"a": 4.231, "c": 11.214}, "sites": [["Sr", "2a", 0, 0, 0], ["Ta", "2c", 0, 0.5, 0.25], ["Ir", "4e", 0, 0, 0.3801], ["Al", "2d", 0, 0.5, 0.75]], "relaxed_in": "r²SCAN", "starting_structure": "a calculated one from the Alexandria database"}, "values": {"plasma_frequency_eV": 3.27, "rms_fermi_velocity_1e5_m_per_s": 3.49, "resistivity_times_mean_free_path_1e-16_ohm_m2": 17.0, "lowest_plasma_frequency_eV": 3.2, "highest_plasma_frequency_eV": 3.31, "resistivity_times_mean_free_path_along_best_axis_1e-16_ohm_m2": 16.5, "resistivity_times_mean_free_path_along_worst_axis_1e-16_ohm_m2": 18.1}, "ground_state": {"method": "r²SCAN", "program": "dft", "energy_above_hull_meV_per_atom": 53, "magnetic_order": "none"}, "notes_on_the_results": {"notes": ["The plasma frequency is 3.31 eV in the ab plane and 3.20 along c, with a root mean square of 3.27. On their own k-mesh, these sums have 0.68 states per eV and atom at the Fermi level.", "The resistivity times λ is 16.5 × 10⁻¹⁶ Ω m² in the ab plane and 18.1 along c, with a harmonic mean of 17.0."]}, "run_times": {"this_property": ["r²SCAN single point with band energies, 3 runs (5 atoms, 512 k-points): from 25 s (bands at 89 k-points) to 38 s (bands at 320 k-points) on 4 vCPUs (Intel Xeon), summing to 98 s.", "BoltzTraP2, band interpolation and Boltzmann transport, 2 runs (5 atoms, 3 bands): 4 s (89 irreducible k-points) and 4 s (187 irreducible k-points) on 4 vCPUs (AMD EPYC).", "Together these used 7.1 vCPU-minutes."]}}